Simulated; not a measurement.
{"formula": "TlGaSe2", "space_group": "C2/c", "property": "the gap in a hybrid that is tuned to an exact condition in this crystal", "method": {"name": "an optimally tuned hybrid, starting from the crystal as relaxed in r²SCAN+rVV10", "program": "Our DFT code; Quantum ESPRESSO 7.5 and the patched development version 8.0dev_s227 for the tuning; Wannier90 4.0.3", "run_in": "an optimally tuned hybrid with spin–orbit coupling", "in_general": "It is a PBE-based variant of Wing et al.'s hybrid (arXiv:2012.03278). Exact exchange has a share 1/ε∞ at long range. At short range it is tuned until removing an electron from a valence Wannier function costs its level's depth. Elements beyond Ni bring spin–orbit coupling. On 16 simple solids' measured cells, ours missed measured gaps by 0.13 eV on average, 0.4 at worst, allowing for omitted zero-point motion. Quantum ESPRESSO gives the energies, Wannier90 the function, pydefect the images' term and our DFT code the bands. Our own scripts find the share and the function's level and spread, and take spin–orbit coupling and off-mesh edges from a simpler hybrid.", "caveats": ["With r²SCAN's permittivity in place of a hybrid's, this version's gaps lay 0.1 eV under the published method's on average in 16 solids, and 0.3 eV under at most."]}, "notes": ["The crystal as relaxed in r²SCAN+rVV10 was calculated, with no atom moved, in a hybrid based on PBE whose share of exact exchange changes smoothly with the distance between electrons, from one value to another, and is half-way at 1.3 Å. That distance, set by a range parameter of 0.2 per bohr, is held fixed. Quantum ESPRESSO and Wannier90 tuned the share, and our DFT code gave the bands.", "None of the solids behind this hybrid's stated error has an element beyond Ba, so its error here may be larger."], "values": {"band_gap_by_the_optimally_tuned_hybrid_in_eV": 1.91, "excess_of_the_least_direct_gap_over_the_band_gap_by_the_optimally_tuned_hybrid_in_eV": 0.09, "tuned_share_of_exact_exchange_at_short_range_in_%": 32, "spread_of_the_Wannier_function_that_it's_tuned_on_in_Å²": 3.06}, "structure": {"cell": {"a": 10.753, "b": 10.746, "c": 15.628, "beta": 100.84}, "sites": [["Tl", "8f", 0.0471, 0.2002, 0.391], ["Tl", "8f", 0.2165, 0.4426, 0.119], ["Ga", "8f", 0.0999, 0.1839, 0.6622], ["Ga", "8f", 0.1475, 0.4311, 0.8405], ["Se", "4e", 0, 0.4337, 0.25], ["Se", "4e", 0, 0.9546, 0.25], ["Se", "8f", 0.0499, 0.306, 0.9361], ["Se", "8f", 0.2045, 0.0632, 0.5667], ["Se", "8f", 0.2391, 0.1936, 0.2469]], "relaxed_in": "r²SCAN+rVV10", "starting_structure": "a measured one from the Crystallography Open Database"}, "notes_on_the_results": {"notes": ["At long range the share is 13.4%, the inverse of the electronic permittivity, which by perturbation theory in r²SCAN is 7.46, the mean of the principal values 7.28, 7.29 and 7.82.", "The share at short range was tuned on a Wannier function of the topmost isolated valence bands (5 per formula unit). Of the functions nearest to Se, which make up 95% of the levels near the valence top, it had the highest mean level in a first trial. Its centre is at Se, and its spread is 3.06 Å².", "In exact theory, taking an electron out of the highest filled level costs just that level's depth. A solid's bands are too spread out to show whether a hybrid obeys this, so it is asked of the function. In a cell of 64 atoms, with 0.22 eV added for the hole's periodic images, taking the electron out cost 0.13 eV more than the depth at a share of 25%, and 0.02 eV less than the depth at a share of 33%. A straight line through those gives the tuned share, 32.0%. An error of a tenth in the images' term would move that by 1.2 points.", "Band gap in the tuned hybrid, with spin–orbit coupling: 1.91 eV, indirect, from Γ to a point near k = (0, 0.24, 0). At their nearest, the two edges' k-points lie 0.14 Å⁻¹ apart. The least direct gap is 2.00 eV, at a point near k = (0, 0.13, 0). Without the coupling the band gap is 2.14 eV. The change that the coupling makes was found on a coarser k-mesh. Here k is in the reciprocal axes of the conventional cell."]}, "run_times": {"this_calculation": ["Our DFT code, r²SCAN DFPT permittivity and Born charges with their ground state (32 atoms, 24 k-points, 75-point k-mesh for the density and further k-points of its own for the field's response): 12 min on 16 vCPUs (AMD EPYC).", "pydefect, image-charge correction: 3 s on 4 vCPUs (AMD EPYC).", "Our DFT code, PBE0 single point with band energies, 2 runs (32 atoms, bands at 5 k-points): 3.7 min (9 k-points) and 4.3 min (12 k-points) on 32 vCPUs (AMD EPYC).", "Our DFT code, range-separated hybrid single point, 2 runs (32 atoms): 2.1 min (9 k-points) and 2.5 min (12 k-points) on 32 vCPUs (AMD EPYC).", "Our DFT code, r²SCAN+SOC single point with band energies (32 atoms, 9 k-points, with a search for the band edges over many further k-points): 2.0 min on 16 vCPUs (Intel Xeon).", "Our DFT code, PBE0+SOC single point with band energies (32 atoms, 9 k-points, bands at 2 k-points): 64 min on 8 vCPUs (AMD EPYC)."]}}